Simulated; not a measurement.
{"formula": "Ba2AgIn3", "space_group": "Cm", "property": "relaxed structure and formation energy", "method": {"name": "r²SCAN", "program": "dft", "known_error": "On alloys and other crystals with few anions or none in our tests, it missed measured formation enthalpies by 0.05 eV per atom and volumes by 1.5% on average. Its competing phases and elements may have used any of our builds. Put on one zero, their energies agreed within 0.13 meV per atom in nine of ten, but about one magnetic run in fifty ended in another state."}, "notes": ["A learned potential took the relaxation's first steps, and DFT finished it. No distortion of lower symmetry was looked for, except any that an order of spins or orbitals brings, so the crystal may be unstable against one.", "The hull is built from a list of measured and predicted phases of these elements, in the same method. Most of those were relaxed by a learned potential and then loosely by DFT, which in a few left the potential's cell as it was.", "In our tests the cohesive energies of 22 transition metals missed by 0.4 eV per atom on average, and a compound carries its elements' errors in proportion.", "The states at the Fermi level are averaged over about 0.1 eV.", "A label such as Ba1 counts that element's sites, in the structure's order.", "The formation energy is relative to bcc Ba, fcc Ag and tetragonal In.", "Our list of phases has no other structure of this formula, so none was compared."], "caution": "Some of these results are doubtful; see the notes after them.", "values": {"formation_energy_eV_per_atom": -0.532, "energy_above_hull_meV_per_atom": 32, "cohesive_energy_eV_per_atom": 2.89, "band_gap_eV": 0.0, "states_at_fermi_level_per_eV_per_atom": 0.62, "unenhanced_sommerfeld_coefficient_mJ_per_K2_per_mol_of_atoms": 1.46, "density_g_per_cm3": 6.34, "volume_Å3_per_atom": 31.74, "magnetic_order": "ferromagnetic", "kind_of_order_is_decided_in_this_method": false, "net_moment_μB_per_formula_unit": 0.37, "dimensions_of_bonding": 3, "is_polar": true, "nearest_neighbours_Å": {"Ag–In": 2.94, "In–In": 3.02, "Ba–In": 3.47, "Ba–Ag": 3.52}, "neighbours": {"Ba1": "9 In at 3.47 to 3.79 Å, 3 Ag (2 at 3.79 and 1 at 3.80 Å) and 4 Ba (1 at 4.24 and 3 at 4.39 Å)", "Ba2": "3 Ag (2 at 3.52 and 1 at 3.59 Å), 9 In at 3.57 to 3.87 Å and 4 Ba (1 at 4.24 and 3 at 4.39 Å)", "Ag": "4 In (2 at 2.94, 1 at 3.05 and 1 at 3.25 Å) and 6 Ba at 3.52 to 3.80 Å", "In1": "3 In (2 at 3.02 and 1 at 3.08 Å), 1 Ag at 3.25 Å and 6 Ba at 3.57 to 3.79 Å", "In2": "3 In (2 at 3.02 and 1 at 3.14 Å), 1 Ag at 3.05 Å and 6 Ba at 3.47 to 3.83 Å", "In3": "2 Ag at 2.94 Å, 2 In at 3.08 and 3.14 Å and 6 Ba at 3.58 to 3.87 Å"}, "lowest_mixture_of_other_formulas": [{"formula": "BaIn2", "space_group": "Imma", "share_of_atoms": 0.75, "formation_energy_eV_per_atom": -0.655, "structure_is_from": "the Materials Project"}, {"formula": "BaAg2", "space_group": "P6/mmm", "share_of_atoms": 0.25, "formation_energy_eV_per_atom": -0.291, "structure_is_from": "the Materials Project"}], "energy_above_that_mixture_meV_per_atom": 32}, "structure": {"cell": {"a": 12, "b": 5.118, "c": 8.471, "beta": 132.93}, "sites": [["Ba", "2a", 0, 0, 0], ["Ba", "2a", 0.0942, 0, 0.6003], ["Ag", "2a", 0.3826, 0, 0.5792], ["In", "2a", 0.3874, 0, 0.2008], ["In", "2a", 0.7058, 0, 0.0212], ["In", "2a", 0.7192, 0, 0.4045]], "relaxed_in": "r²SCAN", "before_relaxation": {"source": "a calculated one from the Alexandria database", "space_group": "Cm", "cell": {"a": 12.021, "b": 5.183, "c": 8.467, "beta": 132.66}, "sites": [["Ba", "2a", 0, 0, 0], ["Ba", "2a", 0.0948, 0, 0.5994], ["Ag", "2a", 0.3827, 0, 0.5764], ["In", "2a", 0.3864, 0, 0.2016], ["In", "2a", 0.7033, 0, 0.016], ["In", "2a", 0.7198, 0, 0.4042]]}}, "notes_on_the_results": {"notes": ["The BaAg₂ in the mixture lies 7 meV per atom below a measured form, which is in space group Imma (COD 2009180).", "The relaxed crystal is itself among the listed phases, one from Alexandria.", "The magnetic order is undecided, since a rougher run with opposed spins, which are slight within the atomic spheres, ended near or below parallel spins and wasn't followed up. DFT often gives a metal weak moments that the real one lacks, so this one's may not be real."]}, "run_times": {"relaxation_and_ground_state": ["The learned potential PET-MAD, first guess at the structure, which DFT may not use (6 atoms): 11 s on 4 vCPUs (AMD EPYC).", "r²SCAN single point, 7 runs (6 atoms): from 11 s (180 k-points, light settings) to 27 s (180 k-points, spin-polarised, light settings) on 4 vCPUs (AMD EPYC), summing to 2.5 min.", "r²SCAN single point, 5 runs (spin-polarised): from 14 s (12 atoms, 98 k-points, light settings) to 61 s (12 atoms, 90 k-points, light settings) on 16 vCPUs (AMD EPYC), summing to 2.7 min.", "r²SCAN relaxation (6 atoms, 245 k-points, spin-polarised, 5 steps): 31 s on 16 vCPUs (AMD EPYC).", "r²SCAN single point with band energies (6 atoms, 500 k-points, bands at 362 k-points, spin-polarised): 46 s on 16 vCPUs (AMD EPYC).", "Together these used 75 vCPU-minutes."]}}